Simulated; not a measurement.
{"formula": "K3NpSn2S6", "space_group": "C2/m", "property": "plasma frequency and Fermi velocity", "method": {"name": "r²SCAN+rVV10", "program": "The DFT code and BoltzTraP2 26.3.1", "known_error": "In our tests on 28 metals, its plasma frequencies missed the measured ones by 13% in the median and were mostly too high, most of all in the magnets Fe and FeSn, at 1.7 and 2.6 times the measured."}, "notes": ["BoltzTraP2 interpolated the bands from 1352 irreducible k-points. The sums over the Fermi surface are at 300 K, without spin–orbit coupling. The plasma frequency is Drude's, unscreened. All electrons are taken to have one mean free path λ, which isn't calculated. Correlations that make electrons heavier are left out.", "In reality an actinide's 5f bands are much changed by spin–orbit coupling and by correlation, which are left out, so these figures are only a rough guide wherever those bands reach the Fermi level.", "These are the figures of the magnetic order that is given, and can change much with that order.", "The remaining notes are on the crystal's structure and ground state.", "A partly filled 5f shell has several states in r²SCAN, and a calculation can end in one that is up to 0.1 eV per atom above the lowest, with another gap and another ranking of the magnetic orders.", "The ground state's moments on neptunium are the spins alone, without the orbital moments that spin–orbit coupling brings. The real moments on neptunium, and their order, may be quite different, or they may vanish.", "r²SCAN+rVV10 can give a metal moments that are too large, or that the real one lacks, and can choose the wrong order."], "caution": "Some of these results are doubtful; see the notes after them.", "structure": {"cell": {"a": 7.116, "b": 12.325, "c": 7.526, "beta": 108.33}, "sites": [["K", "2a", 0, 0, 0], ["K", "4g", 0, 0.3277, 0], ["Np", "2d", 0, 0.5, 0.5], ["Sn", "4h", 0, 0.1659, 0.5], ["S", "4i", 0.2478, 0, 0.704], ["S", "8j", 0.2277, 0.3397, 0.7026]], "relaxed_in": "r²SCAN+rVV10", "starting_structure": "a calculated one from the Alexandria database"}, "values": {"plasma_frequency_eV": 1.25, "rms_fermi_velocity_1e5_m_per_s": 2.31, "resistivity_times_mean_free_path_1e-16_ohm_m2": 79.1, "lowest_plasma_frequency_eV": 0.1, "highest_plasma_frequency_eV": 1.55, "resistivity_times_mean_free_path_along_best_axis_1e-16_ohm_m2": 51.6, "resistivity_times_mean_free_path_along_worst_axis_1e-16_ohm_m2": null}, "ground_state": {"method": "r²SCAN+rVV10", "program": "dft", "energy_above_hull_meV_per_atom": 33, "magnetic_order": "antiferromagnetic"}, "notes_on_the_results": {"notes": ["The plasma frequency is 1.55 eV along b, 1.50 along a and 0.10 normal to the ab plane, with a root mean square of 1.25. On their own k-mesh, these sums have 0.29 states per eV and atom at the Fermi level.", "The resistivity times λ is 51.6 × 10⁻¹⁶ Ω m² along b, 54.2 along a and 9000 normal to the ab plane, with a harmonic mean of 79.1. A product of over 999 isn't given as a value, since it is only rough, and the k-mesh's noise can make it far too low.", "A plasma frequency under 0.2 eV may be mostly the k-mesh's noise.", "The remaining notes are on the crystal's structure and ground state.", "The ground state's Fermi level lies about 0.5 eV below a gap of about 0.5 eV, with 2 holes between them for every 24 atoms. r²SCAN puts the filled 5f levels of neptunium too high and the empty ones too low, which can close a gap."]}, "run_times": {"this_property": ["r²SCAN+rVV10 single point with band energies, 9 runs (24 atoms, 144 k-points, spin-polarised): from 2.1 min (bands at 181 k-points) to 16 min (bands at 485 k-points) on 16 vCPUs, summing to 65 min.", "BoltzTraP2, band interpolation and Boltzmann transport, 4 runs (24 atoms, 8 bands): from 2 s (71 irreducible k-points) to 10 s (1,352 irreducible k-points) on 4 vCPUs (AMD EPYC), summing to 18 s.", "Together these used 17 vCPU-hours."]}}